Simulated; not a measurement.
{"formula": "NaTmBr4", "space_group": "P2/m", "property": "refractive index and optical absorption", "method": {"name": "r²SCAN+rVV10 by independent particles, moved to HSE06's gap, without excitons, local fields, phonons or spin–orbit coupling", "program": "our DFT code", "known_error": "We have no test with 4f electrons held in the core, and in our tests on 54 other crystals with direct gaps over 1.2 eV, it missed the refractive index measured below the gap by 3% on average."}, "notes": ["Local fields would lower the index and the absorption most for light polarised perpendicular to its layers. In our tests on four layered semiconductors, that index less the one within the layers was 0.2 to 0.6 too high, so a large birefringence may be half the real one, and a small one many times too small or of the wrong sign. The 4f electrons of Tm are held in the core, so every transition from or to them is missing, and the real crystal can absorb light below these onsets.", "The onsets rest on HSE06's gap, which is too narrow in such halides, and leave out excitons, which lower a real edge and so take back part of that error. In our tests on five, that gap lay from 1.5 eV under the measured edge of absorption to 0.3 above it.", "The remaining notes are on the crystal's structure and ground state.", "Tm is calculated as trivalent, with its 4f electrons held in the core, so their moment and levels are left out. Its PAW file is pslibrary's, regenerated with an added f projector that was set by agreement with VASP.", "Tm's empty 4f level may really lie below the conduction band, and narrow the gap.", "The gap in r²SCAN+rVV10 is usually too narrow, unless a real 4f level lies inside it."], "values": {"refractive_index_at_long_wavelengths": 1.82, "electronic_permittivity": 3.3, "refractive_index_at_589_nm": 1.85, "refractive_index_at_589_nm_by_polarisation": {"at 32° from a": 1.82, "along b": 1.86, "at 31° from c": 1.88}, "birefringence_at_long_wavelengths": 0.052, "birefringence_at_589_nm": 0.058, "abbe_number": 31, "onset_of_direct_absorption_at_1_per_μm_eV": 5.26, "onset_above_band_gap_eV": 0.72, "onset_of_direct_absorption_at_10_per_μm_eV": 5.83, "direct_absorption_at_589_nm_per_μm": 0, "efficiency_of_an_ideal_solar_cell_0.5_μm_thick_by_direct_absorption_percent": 0.0}, "structure": {"cell": {"a": 6.255, "b": 4.077, "c": 7.218, "beta": 90.51}, "sites": [["Na", "1a", 0, 0, 0], ["Tm", "1f", 0, 0.5, 0.5], ["Br", "2m", 0.2511, 0, 0.652], ["Br", "2n", 0.2449, 0.5, 0.1921]], "relaxed_in": "r²SCAN+rVV10", "starting_structure": "a calculated one from the Alexandria database"}, "ground_state": {"method": "r²SCAN+rVV10", "program": "our DFT code", "energy_above_hull_meV_per_atom": 18, "magnetic_order_without_4f_moments": "none"}, "notes_on_the_results": {"notes": ["Every transition is moved up by 0.71 eV, which makes the least direct gap 4.54 eV, as in HSE06. That is also its band gap.", "The transition across r²SCAN+rVV10's least direct gap, at Γ, is forbidden or nearly so: its Kane energy 2|p|²/m is under 0.01 eV. The first transition at that point whose mean Kane energy is 1 eV or more lies 1.40 eV higher.", "Direct absorption that is under 1 per μm, but can still matter in a thick piece, begins at the least direct gap of 4.54 eV.", "Some polarisation reaches 1 per μm at 4.59 eV, and at 5.79 eV all of them do, a spread of 1.19 eV. The first polarisation lies along b and the last along b, 0° apart. In between, the strongest absorption falls back to 1.3 per μm, at 4.88 eV.", "Up to 12 eV, the mean ε₂, smoothed by 0.1 eV, has peaks of 5.8 at 6.3 eV and 6.3 at 8.8 eV."]}, "run_times": {"this_property": ["Our DFT code, HSE06 single point with band energies (6 atoms, 45 k-points, bands at 7 k-points): 35 s on 16 vCPUs (Intel Xeon).", "Our DFT code, r²SCAN+rVV10 single point with independent-particle optics (6 atoms, 90 k-points, 45-point k-mesh for the optics, 62 bands, k·p interpolation between the k-points): 65 s on 4 vCPUs (AMD EPYC).", "Our DFT code, r²SCAN+rVV10 single point with independent-particle optics (6 atoms, 90 k-points, 1 k-point for the optics, 22 empty bands): 26 s on 4 vCPUs (AMD EPYC).", "Together these used 15 vCPU-minutes."]}}